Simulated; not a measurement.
{"formula": "Cd4GeS6", "space_group": "Cc", "property": "spin–orbit splittings at the band edges", "method": {"name": "r²SCAN with spin–orbit coupling", "program": "dft", "known_error": "In our tests on 11 semiconductors with no atom heavier than tellurium, r²SCAN's split-off energies were typically 5% under the measured ones (in Carrier and Wei, arXiv:cond-mat/0403409), while its gaps are usually too narrow, and its spin splittings have had only one test against measurement (Sakano et al., arXiv:1205.3005)."}, "notes": ["The bands, and so the gap, were made self-consistent with spin–orbit coupling, with no atom moved.", "The remaining notes are on the crystal's structure and ground state.", "The gap in r²SCAN is typically 20 to 30% too narrow, by our tests."], "values": {"r²SCAN_gap_without_the_coupling_eV": 1.86, "r²SCAN_gap_with_the_coupling_eV": 1.86, "valence_top_at": "Γ", "conduction_bottom_at": "Γ", "valence_spin_splitting_meV": 0, "valence_spin_splitting_coefficient_α_eV_Å": "under 0.05", "conduction_spin_splitting_meV": 0, "conduction_spin_splitting_coefficient_α_eV_Å": "under 0.05"}, "measured": ["Measured: band gap 2.52 eV.", "Measured: band gap 2.49 eV (single crystal, direct, photocurrent quantum yield spectra)."], "structure": {"cell": {"a": 12.467, "b": 7.164, "c": 12.503, "beta": 110.17}, "sites": [["Cd", "4a", 0, 0.0803, 0], ["Cd", "4a", 0.1339, 0.3005, 0.3445], ["Cd", "4a", 0.3177, 0.3871, 0.6916], ["Cd", "4a", 0.3448, 0.1065, 0.0029], ["Ge", "4a", 0.068, 0.229, 0.7542], ["S", "4a", 0.1139, 0.4796, 0.6752], ["S", "4a", 0.1413, 0.0199, 0.2041], ["S", "4a", 0.1431, 0.273, 0.9399], ["S", "4a", 0.3228, 0.2454, 0.5067], ["S", "4a", 0.381, 0.2635, 0.1994], ["S", "4a", 0.4497, 0.2754, 0.8858]], "relaxed_in": "r²SCAN", "starting_structure": "a measured one from the Crystallography Open Database"}, "ground_state": {"method": "r²SCAN", "program": "dft", "energy_above_hull_meV_per_atom": 1, "magnetic_order": "none"}, "notes_on_the_results": {"notes": ["Without the coupling, neither edge is a threefold level that lies clear of the other bands, so no split-off energy is given.", "Spins at the valence edge: the band's two branches lie within 1 meV of each other. Near Γ they have no splitting that is linear in k, or one with a coefficient under 0.05 eV Å. The fit gives about 0.027, which is too small to be resolved here.", "Spins at the conduction edge: the band's two branches lie within 1 meV of each other. Near Γ they have no splitting that is linear in k, or one with a coefficient under 0.05 eV Å. The fit gives about 0.006, which is too small to be resolved here."]}, "run_times": {"this_property": ["r²SCAN+SOC single point with band energies (22 atoms, 24 k-points, with a search for the band edges over many further k-points): 2.2 min on 16 vCPUs (AMD EPYC)."]}}